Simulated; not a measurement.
{"formula": "Pu2O(PO4)2", "space_group": "Cmce", "property": "refractive index and optical absorption", "method": {"name": "r²SCAN by independent particles, moved to HSE06's gap, without excitons, local fields, phonons or spin–orbit coupling", "program": "dft", "known_error": "We have no test on magnets, and in our tests on 54 other crystals with direct gaps over 1.2 eV, it missed the refractive index measured below the gap by 3% on average."}, "notes": ["Spin–orbit coupling, which is left out, splits a partly filled f shell, and may change the gap and this spectrum markedly.", "The onsets share the error of HSE06's gap. We have no test on such magnets, and in our tests on four magnetic dioxides of actinides HSE06 missed the measured gap by 0.3 eV on average.", "The remaining notes are on the crystal's structure and ground state.", "A partly filled 5f shell has several states in r²SCAN, and a calculation can end in one that is up to 0.1 eV per atom above the lowest, with another gap and another ranking of the magnetic orders.", "r²SCAN puts the filled 5f levels of plutonium too high and the empty ones too low, so the real gap may be much wider than r²SCAN's, as it was by 1.5 to 2 eV in our tests of three dioxides.", "r²SCAN can choose the wrong magnetic order, or give one to a crystal that really has none."], "caution": "Some of these results are doubtful; see the notes after them.", "structure": {"cell": {"a": 7.053, "b": 9.052, "c": 12.532}, "sites": [["Pu", "8f", 0, 0.207, 0.0691], ["P", "8f", 0, 0.1071, 0.3585], ["O", "4a", 0, 0, 0], ["O", "8f", 0, 0.0593, 0.6239], ["O", "8f", 0, 0.1411, 0.2401], ["O", "16g", 0.1695, 0.1815, 0.4169]], "relaxed_in": "r²SCAN", "starting_structure": "a guess, made by putting other elements into another crystal's structure, and relaxing or resizing it with learned potentials"}, "values": {"refractive_index_at_long_wavelengths": 1.83, "electronic_permittivity": 3.34, "refractive_index_at_589_nm": 1.9, "refractive_index_at_589_nm_by_polarisation": {"along a": 1.73, "along b": 2.08, "along c": 1.86}, "birefringence_at_long_wavelengths": 0.267, "birefringence_at_589_nm": 0.347, "abbe_number": 12, "onset_of_direct_absorption_at_1_per_μm_eV": 3.1, "onset_above_band_gap_eV": 0.01, "onset_of_direct_absorption_at_10_per_μm_eV": 3.17, "direct_absorption_at_589_nm_per_μm": 0, "efficiency_of_an_ideal_solar_cell_0.5_μm_thick_by_direct_absorption_percent": 3.5}, "ground_state": {"method": "r²SCAN", "program": "dft", "energy_above_hull_meV_per_atom": 0, "magnetic_order": "ferromagnetic", "kind_of_order_is_decided_in_this_method": false}, "notes_on_the_results": {"notes": ["Every transition is moved up by 1.93 eV, which makes the least direct gap 3.10 eV, as in HSE06. That is also its band gap, to within 0.02 eV. The calculated cell, of 52 atoms, is nearly 2 copies of a smaller one, whose bands it folds together, so the least direct gap here may be an indirect gap of that smaller cell.", "The transition across r²SCAN's least direct gap is weak: its Kane energy 2|p|²/m is 0.06 eV, as a mean over polarisations (0.02 along a, 0.11 along b and 0.04 along c). Several states lie at each end, and the Kane energy is summed over those at one end. No transition at that point up to 3.0 eV higher has a mean Kane energy of 1 eV. But absorption is strong just above that gap, so the transition across the least direct gap doesn't describe the edge.", "The polarisations' onsets lie close together: their spread, from where one reaches 1 per μm to where all do, is 0.06 eV.", "Up to 10 eV, the mean ε₂, smoothed by 0.1 eV, has 5 peaks, of which the lowest in energy and the most prominent are 1.7 at 3.7 eV, 1.5 at 6.1 eV, 1.9 at 7.0 eV and 1.6 at 8.1 eV.", "Sunlight (AM1.5G) offers 1.4 mA/cm² above the band gap of 3.09 eV, of which a film 500 nm thick on a mirror, with no reflection at its front, absorbs 1.4. With only the radiative loss of a perfect absorber with that gap, a film's efficiency would be 3.5%. That is as uncertain as the absorption near the edge.", "The shift exceeds the gap that it corrects, so the strength of the absorption near the edge is uncertain. Where that absorption is strong, the index is uncertain too, even at long wavelengths. In a magnet one shift for all transitions is crude, and those within an ion's own shell, which colour many such crystals, are missing. Its magnetic order, with its orbitals, has less symmetry than the given structure, and so adds to any difference between polarisations. Domains, or warmth, would average that part out. Local fields, which are strong in a molecule or a molecular ion, would lower the index most along its bonds, and can halve the birefringence. With Pu, spin–orbit coupling could lower the edge by anything from almost nothing to about 1.2 eV, and no value from this spectrum is corrected for that. If p, d or f levels of Pu form a band edge, spin–orbit coupling mixes them, which can brighten a weak or forbidden transition, though not one that parity forbids. r²SCAN misplaces the f levels of Pu, so the transitions from or to them are unreliable.", "The order of its spins splits polarisations that the given structure makes alike, so the spread of the onsets is unsure, and the birefringence may owe something to that order.", "The remaining notes are on the crystal's structure and ground state.", "The ground state's moments on plutonium are the spins alone, without the orbital moments that spin–orbit coupling brings. The real moments on plutonium, and their order, may be quite different, or they may vanish.", "The magnetic order is undecided, since an order that lay near or below parallel spins in rougher runs has no final run on this structure.", "A distortion to a lower symmetry strains the crystal by up to 0.3% and shifts atoms by up to 0.09 Å, which is averaged out in the structure that is given."]}, "run_times": {"this_property": ["HSE06 single point with band energies, 2 runs (52 atoms, 12 k-points, bands at 8 k-points, spin-polarised): 65 to 78 min each on 32 vCPUs (Intel Xeon).", "PBEsol+U single point, with its SCF unconverged, 2 runs (52 atoms, 4 k-points, spin-polarised): 13 to 24 min each on 4 vCPUs (Intel Xeon).", "PBEsol+U single point (52 atoms, 4 k-points, spin-polarised): 6.3 min on 16 vCPUs (Intel Xeon).", "PBEsol+U single point (52 atoms, 4 k-points, spin-polarised): 2.2 min on 4 vCPUs (Intel Xeon).", "PBEsol+U search for the lowest filling of the orbitals (52 atoms, 4 k-points, spin-polarised, light settings): 12 min on 16 vCPUs (Intel Xeon).", "r²SCAN single point with independent-particle optics, 2 runs (52 atoms, 72 k-points, spin-polarised): 27 min (1 k-point for the optics, 164 empty bands) and 1.8 h (261 empty bands, k·p interpolation between the k-points) on 16 vCPUs (Intel Xeon).", "Together these used 120 vCPU-hours."]}}